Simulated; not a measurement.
{"formula": "Cs3Hg2CdF9", "space_group": "P-3m1", "property": "elastic stiffness", "method": {"name": "r²SCAN, from the stresses under strains of about 1% with the atoms relaxed, at 0 K", "program": "dft", "known_error": "In our tests of r²SCAN on semiconductors and insulators without moments, the bulk modulus was typically 6% from the measured one (167 crystals), and the shear modulus 4%, mostly too high (57)."}, "notes": ["The constants are the independent ones, in Voigt's notation, with x along a and y in the plane of a and b.", "The first three moduli are a polycrystal's, as Hill's means of Reuss's and Voigt's bounds, and they give the sound speeds and the Debye temperature. The hydrostatic bulk modulus is a single crystal's, in the limit of zero pressure. The minimum conductivity is Cahill's estimate of what vibrations alone would carry in the same solid fully disordered, at high temperature, and isn't the crystal's.", "An elastically stable crystal can still have unstable vibrations.", "The values leave out spin–orbit coupling.", "The remaining notes are on the crystal's structure and ground state.", "The gap of a halide in r²SCAN is typically 25 to 35% too narrow, by our tests."], "values": {"bulk_modulus_GPa": 61.9, "shear_modulus_GPa": 21.2, "young_modulus_GPa": 57.2, "poisson_ratio": 0.35, "elastically_stable": true, "elastic_constants_GPa": {"C11": 88.8, "C12": 46.3, "C13": 50.5, "C33": 84.6, "C44": 25.3, "C14": -5.9}, "density_g_per_cm3": 6.37, "hydrostatic_bulk_modulus_GPa": 61.9, "bulk_modulus_bounds_GPa": [61.9, 61.9], "shear_modulus_bounds_GPa": [20.5, 22.0], "universal_anisotropy_index": 0.38, "bulk_over_shear_modulus": 2.91, "young_moduli_along_x_y_z_GPa": [51.9, 51.9, 46.8], "linear_compressibilities_along_x_y_z_per_TPa": [5.39, 5.39, 5.39], "longitudinal_sound_speed_km_per_s": 3.76, "transverse_sound_speed_km_per_s": 1.83, "mean_sound_speed_km_per_s": 2.05, "debye_temperature_K": 230, "minimum_lattice_thermal_conductivity_W_per_m_K": 0.58}, "structure": {"cell": {"a": 6.432, "c": 7.88}, "sites": [["Cs", "1a", 0, 0, 0], ["Cs", "2d", "1/3", "2/3", 0.331], ["Hg", "2d", "1/3", "2/3", 0.828], ["Cd", "1b", 0, 0, 0.5], ["F", "3e", 0.5, 0, 0], ["F", "6i", 0.1634, 0.8366, 0.6624]], "relaxed_in": "r²SCAN", "starting_structure": "a calculated one from the Alexandria database"}, "ground_state": {"method": "r²SCAN", "program": "dft", "energy_above_hull_meV_per_atom": 0, "magnetic_order": "none"}, "run_times": {"this_property": ["r²SCAN relaxation in a fixed cell for the elastic constants, 4 runs (15 atoms, 100 k-points): from 17 s (3 steps) to 25 s (4 steps) on 16 vCPUs (Intel Xeon), summing to 82 s."]}}